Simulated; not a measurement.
{"formula": "Fe2MoAl", "space_group": "Fm-3m", "property": "magnetocrystalline anisotropy and orbital moments", "method": {"name": "r²SCAN with spin–orbit coupling, in the projected form, by second variation, summed by tetrahedra", "program": "dft", "known_error": "On 20 ferromagnetic metals in our tests, given their measured structures and orders, it had the measured easy direction for 16 and the anisotropy constant within a factor of two for 10, but another order can reverse its sign. r²SCAN has no unique form for spins that can tilt. On 60 random magnets with small cells, in the DFT code but with smearing, older PAW data and coarser k-meshes, the spin–orbit part in its multicollinear form, which we trust less, differed from the projected form's by a median of 21%, and had the other sign for 6. In the projected form, second variation came within 10% of self-consistent runs for 56 of the 58 of those that had both."}, "notes": ["The anisotropy is for 0 K, and includes the dipolar energy. We haven't tested the orbital moments against measurements.", "The remaining notes are on the crystal's structure and ground state.", "r²SCAN puts the magnetic metals Cr, Fe and Co too low in energy beside many of their compounds, so one that has been made can seem unstable, most of all where that element is among its competing phases.", "r²SCAN can give a metal moments that are too large, or that the real one lacks, and can choose the wrong order."], "caution": "The crystal's structure or ground state is in some doubt; see the notes after the results.", "values": {"anisotropy_constant_MJ_per_m3": -0.034, "anisotropy_energy_meV_per_magnetic_atom": -0.0056, "easy_plane_at_right_angles_to": "c", "direction_is_clear_of_the_k_point_error": false, "orbital_moments_μB": {"spins along c": {"Fe": 0.056}, "spins along a": {"Fe": 0.053}}}, "structure": {"cell": {"a": 5.921}, "sites": [["Fe", "8c", 0.25, 0.25, 0.25], ["Mo", "4a", 0, 0, 0], ["Al", "4b", 0.5, 0.5, 0.5]], "relaxed_in": "r²SCAN", "starting_structure": "a calculated one from the Materials Project"}, "ground_state": {"method": "r²SCAN", "program": "dft", "energy_above_hull_meV_per_atom": 99, "magnetic_order": "antiferromagnetic"}, "notes_on_the_results": {"notes": ["In the calculated order, spins are opposed in 1/3 of the Fe–Fe pairs at 2.96 Å and in 2/3 at 4.19 Å. The real crystal's pattern can be another.", "Spin–orbit coupling is added to the collinear state by second variation. In r²SCAN the spin moments within atomic spheres are Fe ±2.23 μB.", "The spins come out lying in the plane at right angles to c. Along c they cost 0.0056 meV per magnetic atom more, so K = −0.034 MJ/m³, to within about 0.082 from the k-points and how they are summed. K is too near its error, so which direction is easier isn't settled. The order has less symmetry than the crystal, and this is for the domain whose spins are reversed by the shortest step along [011] and kept by that along [110].", "In meV per magnetic atom, the energy along a less that along c is made of +0.028 from spin–orbit coupling in second variation with smearing, +0.026 from removing the smearing and −0.060 from the dipolar fields between the atoms (without a sample's shape). Half the change in each element's spin–orbit energy is Fe +0.063, Mo −0.041, Al +0.004. That splits what two elements cause together equally between them, and would add up to the first part if second order were exact. The shares leave out what removing the smearing adds, so they are at best a rough guide to which element causes the anisotropy.", "Orbital moments are means over a site's atoms, projected on orthogonalised (Löwdin) atomic orbitals, in second variation, and positive where parallel to the atom's spin.", "The dipolar part is summed over the spin density of the run without spin–orbit coupling. It leaves out each atom's field on itself, taking an atom to be all the points that lie nearest to it. With touching spheres as the atoms, it would be −0.058 meV per magnetic atom, in place of −0.060.", "In its projected form, r²SCAN sees the spin density only along the direction that is being tested, so a tilt of the spins away from that direction has no exchange field.", "The finest k-mesh has 15,309 points. The directions' energies are summed on it by tetrahedra, which have no smearing but converge more slowly with the k-mesh. The density, the spin and orbital moments and the elements' shares have a Gaussian smearing of 0.1 eV. The PAW data and the cutoff, of 561 eV, are the defaults of the DFT code.", "The remaining notes are on the crystal's structure and ground state.", "In its magnetic order, a distortion strains the crystal by up to 1.0%, which is averaged out in the structure that is given."]}, "run_times": {"this_property": ["r²SCAN single point (8 atoms, 567 k-points, spin-polarised): 20 s on 4 vCPUs (Intel Xeon).", "NumPy and SciPy, dipolar sum over the spin density: 4 s on 4 vCPUs (Intel Xeon).", "r²SCAN single point with force-theorem magnetic anisotropy, continued from the converged state, 2 runs (8 atoms, 567 k-points, spin-polarised): 3.7 min (4,536-point k-mesh for the non-self-consistent bands) and 8.1 min (15,309-point k-mesh for the non-self-consistent bands) on 4 vCPUs (Intel Xeon).", "Together these used 49 vCPU-minutes."]}}